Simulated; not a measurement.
{"formula": "Mn2Pd5Pt5", "space_group": "C2/m", "property": "Bader charges", "method": {"name": "r²SCAN, with Bader's analysis of the density", "program": "our DFT code", "known_error": "In our tests on over 100 crystals, our DFT code's and VASP's mean charges of an element differed by 0.01 e in the median, and by about 0.3 e at most, in perchlorates, where our DFT code's match a calculation with all the electrons."}, "notes": ["Sites are numbered by element in the order of the structure's list, and are given only where an element's atoms differ by 0.05 e or more.", "A Bader charge is not an oxidation state: in a salt it's usually smaller, and in an alloy it also counts how the atoms share the space.", "Our own script averages the atoms' charges, and gives any maximum of the density on a bond between two like atoms of a non-metal or metalloid to those atoms.", "Electrons between the atoms, as in an electride, count as an atom's unless the density has a maximum there.", "The values leave out spin–orbit coupling.", "The remaining notes are on the crystal's structure and ground state.", "r²SCAN can give a metal moments that are too large, or that the real one lacks, and can choose the wrong order."], "structure": {"cell": {"a": 11.75, "b": 3.91, "c": 8.715, "beta": 116.34}, "sites": [["Mn", "4i", 0.0831, 0, 0.7515], ["Pd", "2a", 0, 0, 0], ["Pd", "4i", 0.1654, 0, 0.499], ["Pd", "4i", 0.2549, 0, 0.2521], ["Pt", "2d", 0, 0.5, 0.5], ["Pt", "4i", 0.3327, 0, 0.9984], ["Pt", "4i", 0.4197, 0, 0.7497]], "relaxed_in": "r²SCAN", "starting_structure": "a calculated one from the Alexandria database"}, "values": {"mean_charges_e": {"Mn": 1.07, "Pd": -0.04, "Pt": -0.38}, "charges_of_unlike_sites_e": {"Pt1": -0.48, "Pt2": -0.38, "Pt3": -0.34}, "mean_basin_volumes_Å3": {"Mn": 9.9, "Pd": 14.7, "Pt": 17.2}}, "ground_state": {"method": "r²SCAN", "program": "our DFT code", "energy_above_hull_meV_per_atom": 16, "magnetic_order": "antiferromagnetic"}, "run_times": {"this_property": ["Our DFT code, r²SCAN single point with Bader charges (24 atoms, 324 k-points, spin-polarised): 2.1 min on 16 vCPUs (AMD EPYC)."]}}